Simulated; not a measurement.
{"series": "A radical breaks one of a surface atom's bonds (the surface: Si(111), with one Br on each top Si atom; the site: 1; the bond: to *Si (a back bond); the atom's end groups: Br; the atom's bonds to the solid: 3; the atom that the radical attacks: the reacting one)", "what_changes": "the etchant", "about": "These values are gathered from the members' own records, and the series may have further members that aren't given here. A pair of members is compared in the methods that have both. The methods disagree on it if two put it in opposite orders, each by more than any stated margin, and it's otherwise too close to tell if one is within that margin. Signs are counted likewise. A percentage is null where the mean size is within the margin. Agreement between methods doesn't show that they're right.", "quantities": [{"quantity": "the barrier from the lowest earlier minimum on the surface to the saddle, in eV", "methods_and_checks": [{"for": ["Br", "Cl"], "about": "Plane-wave PAW DFT on slabs in the DFT code, with no zero-point terms. A learned potential proposed the structures, r²SCAN+rVV10 converged them, and any other method is a single point on those. For five abstractions of H from silanes and germane by H or Br atoms in the gas, whose measured activation energies are 0.03 to 0.22 eV, r²SCAN+rVV10 and HSE06-D3(BJ) gave no barrier, and CCSD(T) on r²SCAN+rVV10's paths was 67% too low, so all missed our mark. The highest step of one atom's removal didn't predict the measured activation energies of eight whole etches of Si and SiO₂, and missed our mark. Three of those, all by halogens or their atoms, had a stage for which no path to a stable product was found, and the other five were off by 0.8 eV on average (about 80%). RPBE has no dispersion term, so can put a state that dispersion binds, as it does a large adsorbed molecule, far too high. The methods' agreement is therefore also counted without it. A value “on a cluster” is a hybrid's on the slab, corrected to the named method on a cluster that is cut from it, and so isn't independent of that hybrid's."}, {"for": ["F", "H"], "about": "Plane-wave PAW DFT on slabs in the DFT code, with no zero-point terms. A learned potential proposed the structures, r²SCAN+rVV10 converged them, and any other method is a single point on those. For five abstractions of H from silanes and germane by H or Br atoms in the gas, whose measured activation energies are 0.03 to 0.22 eV, r²SCAN+rVV10 and HSE06-D3(BJ) gave no barrier, and CCSD(T) on r²SCAN+rVV10's paths was 67% too low, so all missed our mark. The highest step of one atom's removal didn't predict the measured activation energies of eight whole etches of Si and SiO₂, and missed our mark. Three of those, all by halogens or their atoms, had a stage for which no path to a stable product was found, and the other five were off by 0.8 eV on average (about 80%). RPBE has no dispersion term, so can put a state that dispersion binds, as it does a large adsorbed molecule, far too high. The methods' agreement is therefore also counted without it."}], "members": [{"member": "Br", "note": "Its own record lists a doubt. One of its states has partly filled levels, and so no true spin state. At the path's end one of the surface's Br atoms bridges the two Si that have parted.", "r²SCAN+rVV10": 1.91, "CCSD(T) on a cluster": 1.98, "HSE06-D3(BJ)": 1.78, "rev-vdW-DF2": 1.79, "RPBE": 2.46, "ωB97M-V on a cluster": 1.97}, {"member": "Cl", "note": "Its own record lists a doubt. One of its states has partly filled levels, and so no true spin state. It rests on a state in which the gas has taken part of an electron from the slab with no covalent bond, which semilocal DFT probably puts too low.", "r²SCAN+rVV10": 1.11, "CCSD(T) on a cluster": 1.07, "HSE06-D3(BJ)": 1.03, "rev-vdW-DF2": 1.04, "RPBE": 1.63, "ωB97M-V on a cluster": 0.98}, {"member": "F", "note": "No path was found. A search for the etchant's first reaction there has a record of its own. One of its states has partly filled levels, and so no true spin state."}, {"member": "H", "note": "No path was found. One of its states has partly filled levels, and so no true spin state. In r²SCAN+rVV10 a rough line to a product, with no converged saddle, rose by 0.32 eV."}], "agreement": {"margin": 0.03, "all methods but CCSD(T) on a cluster and RPBE and ωB97M-V on a cluster": {"on_each_member's_sign": {"agree": 2, "disagree": 0}, "on_each_pair's_order": {"agree": 1, "disagree": 0}}, "all methods": {"on_each_member's_sign": {"agree": 2, "disagree": 0}, "on_each_pair's_order": {"agree": 1, "disagree": 0}}, "HSE06-D3(BJ) against r²SCAN+rVV10": {"on_each_member's_sign": {"agree": 2, "disagree": 0}, "on_each_pair's_order": {"agree": 1, "disagree": 0}, "mean_difference": -0.105, "mean_absolute_difference_as_percent_of_the_mean_size": 7.0, "mean_absolute_difference_in_changes_between_members_as_percent_of_their_mean_size": 6.2}, "rev-vdW-DF2 against r²SCAN+rVV10": {"on_each_member's_sign": {"agree": 2, "disagree": 0}, "on_each_pair's_order": {"agree": 1, "disagree": 0}, "mean_difference": -0.095, "mean_absolute_difference_as_percent_of_the_mean_size": 6.3, "mean_absolute_difference_in_changes_between_members_as_percent_of_their_mean_size": 6.2}, "CCSD(T) on a cluster against r²SCAN+rVV10": {"on_each_member's_sign": {"agree": 2, "disagree": 0}, "on_each_pair's_order": {"agree": 1, "disagree": 0}, "mean_difference": 0.015, "mean_absolute_difference_as_percent_of_the_mean_size": 3.6, "mean_absolute_difference_in_changes_between_members_as_percent_of_their_mean_size": 13.8}, "RPBE against r²SCAN+rVV10": {"on_each_member's_sign": {"agree": 2, "disagree": 0}, "on_each_pair's_order": {"agree": 1, "disagree": 0}, "mean_difference": 0.535, "mean_absolute_difference_as_percent_of_the_mean_size": 35.4, "mean_absolute_difference_in_changes_between_members_as_percent_of_their_mean_size": 3.8}, "ωB97M-V on a cluster against r²SCAN+rVV10": {"on_each_member's_sign": {"agree": 2, "disagree": 0}, "on_each_pair's_order": {"agree": 1, "disagree": 0}, "mean_difference": -0.035, "mean_absolute_difference_as_percent_of_the_mean_size": 6.3, "mean_absolute_difference_in_changes_between_members_as_percent_of_their_mean_size": 23.8}}}, {"quantity": "the largest rise on the whole way from the reactants to the products, any desorption included, in eV", "methods_and_checks": [{"for": ["Br", "Cl"], "about": "Plane-wave PAW DFT on slabs in the DFT code, with no zero-point terms. A learned potential proposed the structures, r²SCAN+rVV10 converged them, and any other method is a single point on those. For five abstractions of H from silanes and germane by H or Br atoms in the gas, whose measured activation energies are 0.03 to 0.22 eV, r²SCAN+rVV10 and HSE06-D3(BJ) gave no barrier, and CCSD(T) on r²SCAN+rVV10's paths was 67% too low, so all missed our mark. The highest step of one atom's removal didn't predict the measured activation energies of eight whole etches of Si and SiO₂, and missed our mark. Three of those, all by halogens or their atoms, had a stage for which no path to a stable product was found, and the other five were off by 0.8 eV on average (about 80%). RPBE has no dispersion term, so can put a state that dispersion binds, as it does a large adsorbed molecule, far too high. The methods' agreement is therefore also counted without it. A value “on a cluster” is a hybrid's on the slab, corrected to the named method on a cluster that is cut from it, and so isn't independent of that hybrid's."}, {"for": ["F", "H"], "about": "Plane-wave PAW DFT on slabs in the DFT code, with no zero-point terms. A learned potential proposed the structures, r²SCAN+rVV10 converged them, and any other method is a single point on those. For five abstractions of H from silanes and germane by H or Br atoms in the gas, whose measured activation energies are 0.03 to 0.22 eV, r²SCAN+rVV10 and HSE06-D3(BJ) gave no barrier, and CCSD(T) on r²SCAN+rVV10's paths was 67% too low, so all missed our mark. The highest step of one atom's removal didn't predict the measured activation energies of eight whole etches of Si and SiO₂, and missed our mark. Three of those, all by halogens or their atoms, had a stage for which no path to a stable product was found, and the other five were off by 0.8 eV on average (about 80%). RPBE has no dispersion term, so can put a state that dispersion binds, as it does a large adsorbed molecule, far too high. The methods' agreement is therefore also counted without it."}], "members": [{"member": "Br", "note": "Its own record lists a doubt. One of its states has partly filled levels, and so no true spin state. At the path's end one of the surface's Br atoms bridges the two Si that have parted.", "r²SCAN+rVV10": 1.91, "CCSD(T) on a cluster": 1.98, "HSE06-D3(BJ)": 1.78, "rev-vdW-DF2": 1.84, "RPBE": 2.46, "ωB97M-V on a cluster": 1.97}, {"member": "Cl", "note": "Its own record lists a doubt. One of its states has partly filled levels, and so no true spin state. It rests on a state in which the gas has taken part of an electron from the slab with no covalent bond, which semilocal DFT probably puts too low.", "r²SCAN+rVV10": 1.11, "CCSD(T) on a cluster": 1.07, "HSE06-D3(BJ)": 1.03, "rev-vdW-DF2": 1.04, "RPBE": 1.63, "ωB97M-V on a cluster": 0.98}, {"member": "F", "note": "No path was found. A search for the etchant's first reaction there has a record of its own. One of its states has partly filled levels, and so no true spin state."}, {"member": "H", "note": "No path was found. One of its states has partly filled levels, and so no true spin state. In r²SCAN+rVV10 a rough line to a product, with no converged saddle, rose by 0.32 eV, before any desorption."}], "agreement": {"margin": 0.03, "all methods but CCSD(T) on a cluster and RPBE and ωB97M-V on a cluster": {"on_each_member's_sign": {"agree": 2, "disagree": 0}, "on_each_pair's_order": {"agree": 1, "disagree": 0}}, "all methods": {"on_each_member's_sign": {"agree": 2, "disagree": 0}, "on_each_pair's_order": {"agree": 1, "disagree": 0}}, "HSE06-D3(BJ) against r²SCAN+rVV10": {"on_each_member's_sign": {"agree": 2, "disagree": 0}, "on_each_pair's_order": {"agree": 1, "disagree": 0}, "mean_difference": -0.105, "mean_absolute_difference_as_percent_of_the_mean_size": 7.0, "mean_absolute_difference_in_changes_between_members_as_percent_of_their_mean_size": 6.2}, "rev-vdW-DF2 against r²SCAN+rVV10": {"on_each_member's_sign": {"agree": 2, "disagree": 0}, "on_each_pair's_order": {"agree": 1, "disagree": 0}, "mean_difference": -0.07, "mean_absolute_difference_as_percent_of_the_mean_size": 4.6, "mean_absolute_difference_in_changes_between_members_as_percent_of_their_mean_size": 0.0}, "CCSD(T) on a cluster against r²SCAN+rVV10": {"on_each_member's_sign": {"agree": 2, "disagree": 0}, "on_each_pair's_order": {"agree": 1, "disagree": 0}, "mean_difference": 0.015, "mean_absolute_difference_as_percent_of_the_mean_size": 3.6, "mean_absolute_difference_in_changes_between_members_as_percent_of_their_mean_size": 13.8}, "RPBE against r²SCAN+rVV10": {"on_each_member's_sign": {"agree": 2, "disagree": 0}, "on_each_pair's_order": {"agree": 1, "disagree": 0}, "mean_difference": 0.535, "mean_absolute_difference_as_percent_of_the_mean_size": 35.4, "mean_absolute_difference_in_changes_between_members_as_percent_of_their_mean_size": 3.8}, "ωB97M-V on a cluster against r²SCAN+rVV10": {"on_each_member's_sign": {"agree": 2, "disagree": 0}, "on_each_pair's_order": {"agree": 1, "disagree": 0}, "mean_difference": -0.035, "mean_absolute_difference_as_percent_of_the_mean_size": 6.3, "mean_absolute_difference_in_changes_between_members_as_percent_of_their_mean_size": 23.8}}}, {"quantity": "the saddle's energy from the gas, in eV", "methods_and_checks": [{"for": ["Br", "Cl"], "about": "Plane-wave PAW DFT on slabs in the DFT code, with no zero-point terms. A learned potential proposed the structures, r²SCAN+rVV10 converged them, and any other method is a single point on those. For five abstractions of H from silanes and germane by H or Br atoms in the gas, whose measured activation energies are 0.03 to 0.22 eV, r²SCAN+rVV10 and HSE06-D3(BJ) gave no barrier, and CCSD(T) on r²SCAN+rVV10's paths was 67% too low, so all missed our mark. The highest step of one atom's removal didn't predict the measured activation energies of eight whole etches of Si and SiO₂, and missed our mark. Three of those, all by halogens or their atoms, had a stage for which no path to a stable product was found, and the other five were off by 0.8 eV on average (about 80%). RPBE has no dispersion term, so can put a state that dispersion binds, as it does a large adsorbed molecule, far too high. The methods' agreement is therefore also counted without it. A value “on a cluster” is a hybrid's on the slab, corrected to the named method on a cluster that is cut from it, and so isn't independent of that hybrid's."}, {"for": ["F", "H"], "about": "Plane-wave PAW DFT on slabs in the DFT code, with no zero-point terms. A learned potential proposed the structures, r²SCAN+rVV10 converged them, and any other method is a single point on those. For five abstractions of H from silanes and germane by H or Br atoms in the gas, whose measured activation energies are 0.03 to 0.22 eV, r²SCAN+rVV10 and HSE06-D3(BJ) gave no barrier, and CCSD(T) on r²SCAN+rVV10's paths was 67% too low, so all missed our mark. The highest step of one atom's removal didn't predict the measured activation energies of eight whole etches of Si and SiO₂, and missed our mark. Three of those, all by halogens or their atoms, had a stage for which no path to a stable product was found, and the other five were off by 0.8 eV on average (about 80%). RPBE has no dispersion term, so can put a state that dispersion binds, as it does a large adsorbed molecule, far too high. The methods' agreement is therefore also counted without it."}], "members": [{"member": "Br", "note": "Its own record lists a doubt. One of its states has partly filled levels, and so no true spin state. At the path's end one of the surface's Br atoms bridges the two Si that have parted.", "r²SCAN+rVV10": 1.51, "CCSD(T) on a cluster": 1.7, "HSE06-D3(BJ)": 1.45, "rev-vdW-DF2": 1.28, "RPBE": 2.28, "ωB97M-V on a cluster": 1.68}, {"member": "Cl", "note": "Its own record lists a doubt. One of its states has partly filled levels, and so no true spin state. ", "r²SCAN+rVV10": 0.62, "CCSD(T) on a cluster": 0.92, "HSE06-D3(BJ)": 0.66, "rev-vdW-DF2": 0.38, "RPBE": 1.29, "ωB97M-V on a cluster": 0.75}, {"member": "F", "note": "No path was found. A search for the etchant's first reaction there has a record of its own. One of its states has partly filled levels, and so no true spin state."}, {"member": "H", "note": "No path was found. One of its states has partly filled levels, and so no true spin state. In r²SCAN+rVV10 a rough line to a product, with no converged saddle, had its top at +0.24 eV."}], "agreement": {"margin": 0.03, "all methods but CCSD(T) on a cluster and RPBE and ωB97M-V on a cluster": {"on_each_member's_sign": {"agree": 2, "disagree": 0}, "on_each_pair's_order": {"agree": 1, "disagree": 0}}, "all methods": {"on_each_member's_sign": {"agree": 2, "disagree": 0}, "on_each_pair's_order": {"agree": 1, "disagree": 0}}, "HSE06-D3(BJ) against r²SCAN+rVV10": {"on_each_member's_sign": {"agree": 2, "disagree": 0}, "on_each_pair's_order": {"agree": 1, "disagree": 0}, "mean_difference": -0.01, "mean_absolute_difference_as_percent_of_the_mean_size": 4.7, "mean_absolute_difference_in_changes_between_members_as_percent_of_their_mean_size": 11.2}, "rev-vdW-DF2 against r²SCAN+rVV10": {"on_each_member's_sign": {"agree": 2, "disagree": 0}, "on_each_pair's_order": {"agree": 1, "disagree": 0}, "mean_difference": -0.235, "mean_absolute_difference_as_percent_of_the_mean_size": 22.1, "mean_absolute_difference_in_changes_between_members_as_percent_of_their_mean_size": 1.1}, "CCSD(T) on a cluster against r²SCAN+rVV10": {"on_each_member's_sign": {"agree": 2, "disagree": 0}, "on_each_pair's_order": {"agree": 1, "disagree": 0}, "mean_difference": 0.245, "mean_absolute_difference_as_percent_of_the_mean_size": 23.0, "mean_absolute_difference_in_changes_between_members_as_percent_of_their_mean_size": 12.4}, "RPBE against r²SCAN+rVV10": {"on_each_member's_sign": {"agree": 2, "disagree": 0}, "on_each_pair's_order": {"agree": 1, "disagree": 0}, "mean_difference": 0.72, "mean_absolute_difference_as_percent_of_the_mean_size": 67.6, "mean_absolute_difference_in_changes_between_members_as_percent_of_their_mean_size": 11.2}, "ωB97M-V on a cluster against r²SCAN+rVV10": {"on_each_member's_sign": {"agree": 2, "disagree": 0}, "on_each_pair's_order": {"agree": 1, "disagree": 0}, "mean_difference": 0.15, "mean_absolute_difference_as_percent_of_the_mean_size": 14.1, "mean_absolute_difference_in_changes_between_members_as_percent_of_their_mean_size": 4.5}}}, {"quantity": "the adsorption energy, in eV", "methods_and_checks": ["Plane-wave PAW DFT on slabs in the DFT code, with no zero-point terms. A learned potential proposed the structures, r²SCAN+rVV10 converged them, and any other method is a single point on those. For five abstractions of H from silanes and germane by H or Br atoms in the gas, whose measured activation energies are 0.03 to 0.22 eV, r²SCAN+rVV10 and HSE06-D3(BJ) gave no barrier, and CCSD(T) on r²SCAN+rVV10's paths was 67% too low, so all missed our mark. The highest step of one atom's removal didn't predict the measured activation energies of eight whole etches of Si and SiO₂, and missed our mark. Three of those, all by halogens or their atoms, had a stage for which no path to a stable product was found, and the other five were off by 0.8 eV on average (about 80%). RPBE has no dispersion term, so can put a state that dispersion binds, as it does a large adsorbed molecule, far too high. The methods' agreement is therefore also counted without it. A value “on a cluster” is a hybrid's on the slab, corrected to the named method on a cluster that is cut from it, and so isn't independent of that hybrid's."], "members": [{"member": "Br", "note": "Its own record lists a doubt. One of its states has partly filled levels, and so no true spin state.", "r²SCAN+rVV10": -0.4, "CCSD(T) on a cluster": -0.28, "HSE06-D3(BJ)": -0.33, "rev-vdW-DF2": -0.51, "RPBE": -0.17, "ωB97M-V on a cluster": -0.29}, {"member": "Cl", "note": "Its own record lists a doubt. One of its states has partly filled levels, and so no true spin state. It rests on a state in which the gas has taken part of an electron from the slab with no covalent bond, which semilocal DFT probably puts too low.", "r²SCAN+rVV10": -0.49, "CCSD(T) on a cluster": -0.15, "HSE06-D3(BJ)": -0.38, "rev-vdW-DF2": -0.66, "RPBE": -0.35, "ωB97M-V on a cluster": -0.23}], "agreement": {"margin": 0.03, "all methods but CCSD(T) on a cluster and RPBE and ωB97M-V on a cluster": {"on_each_member's_sign": {"agree": 2, "disagree": 0}, "on_each_pair's_order": {"agree": 1, "disagree": 0}}, "all methods": {"on_each_member's_sign": {"agree": 2, "disagree": 0}, "on_each_pair's_order": {"agree": 0, "disagree": 1}}, "HSE06-D3(BJ) against r²SCAN+rVV10": {"on_each_member's_sign": {"agree": 2, "disagree": 0}, "on_each_pair's_order": {"agree": 1, "disagree": 0}, "mean_difference": 0.09, "mean_absolute_difference_as_percent_of_the_mean_size": 20.2, "mean_absolute_difference_in_changes_between_members_as_percent_of_their_mean_size": 44.4}, "rev-vdW-DF2 against r²SCAN+rVV10": {"on_each_member's_sign": {"agree": 2, "disagree": 0}, "on_each_pair's_order": {"agree": 1, "disagree": 0}, "mean_difference": -0.14, "mean_absolute_difference_as_percent_of_the_mean_size": 31.5, "mean_absolute_difference_in_changes_between_members_as_percent_of_their_mean_size": 66.7}, "CCSD(T) on a cluster against r²SCAN+rVV10": {"on_each_member's_sign": {"agree": 2, "disagree": 0}, "on_each_pair's_order": {"agree": 0, "disagree": 1}, "mean_difference": 0.23, "mean_absolute_difference_as_percent_of_the_mean_size": 51.7, "mean_absolute_difference_in_changes_between_members_as_percent_of_their_mean_size": 244.4}, "RPBE against r²SCAN+rVV10": {"on_each_member's_sign": {"agree": 2, "disagree": 0}, "on_each_pair's_order": {"agree": 1, "disagree": 0}, "mean_difference": 0.185, "mean_absolute_difference_as_percent_of_the_mean_size": 41.6, "mean_absolute_difference_in_changes_between_members_as_percent_of_their_mean_size": 100.0}, "ωB97M-V on a cluster against r²SCAN+rVV10": {"on_each_member's_sign": {"agree": 2, "disagree": 0}, "on_each_pair's_order": {"agree": 0, "disagree": 1}, "mean_difference": 0.185, "mean_absolute_difference_as_percent_of_the_mean_size": 41.6, "mean_absolute_difference_in_changes_between_members_as_percent_of_their_mean_size": 166.7}}}, {"quantity": "the reaction energy, in eV", "methods_and_checks": [{"for": ["Br", "Cl"], "about": "Plane-wave PAW DFT on slabs in the DFT code, with no zero-point terms. A learned potential proposed the structures, r²SCAN+rVV10 converged them, and any other method is a single point on those. For five abstractions of H from silanes and germane by H or Br atoms in the gas, whose measured activation energies are 0.03 to 0.22 eV, r²SCAN+rVV10 and HSE06-D3(BJ) gave no barrier, and CCSD(T) on r²SCAN+rVV10's paths was 67% too low, so all missed our mark. The highest step of one atom's removal didn't predict the measured activation energies of eight whole etches of Si and SiO₂, and missed our mark. Three of those, all by halogens or their atoms, had a stage for which no path to a stable product was found, and the other five were off by 0.8 eV on average (about 80%). RPBE has no dispersion term, so can put a state that dispersion binds, as it does a large adsorbed molecule, far too high. The methods' agreement is therefore also counted without it. A value “on a cluster” is a hybrid's on the slab, corrected to the named method on a cluster that is cut from it, and so isn't independent of that hybrid's."}, {"for": ["F", "H"], "about": "Plane-wave PAW DFT on slabs in the DFT code, with no zero-point terms. A learned potential proposed the structures, r²SCAN+rVV10 converged them, and any other method is a single point on those. For five abstractions of H from silanes and germane by H or Br atoms in the gas, whose measured activation energies are 0.03 to 0.22 eV, r²SCAN+rVV10 and HSE06-D3(BJ) gave no barrier, and CCSD(T) on r²SCAN+rVV10's paths was 67% too low, so all missed our mark. The highest step of one atom's removal didn't predict the measured activation energies of eight whole etches of Si and SiO₂, and missed our mark. Three of those, all by halogens or their atoms, had a stage for which no path to a stable product was found, and the other five were off by 0.8 eV on average (about 80%). RPBE has no dispersion term, so can put a state that dispersion binds, as it does a large adsorbed molecule, far too high. The methods' agreement is therefore also counted without it."}], "members": [{"member": "Br", "note": "Its own record lists a doubt. One of its states has partly filled levels, and so no true spin state.", "r²SCAN+rVV10": 1.42, "CCSD(T) on a cluster": 1.56, "HSE06-D3(BJ)": 1.34, "rev-vdW-DF2": 1.33, "RPBE": 2.26, "ωB97M-V on a cluster": 1.52}, {"member": "Cl", "note": "Its own record lists a doubt. One of its states has partly filled levels, and so no true spin state. It's to the lowest product found. The path's own is +0.50 eV in r²SCAN+rVV10. In the lowest product one of the etchant's atoms bridges two others.", "r²SCAN+rVV10": 0.44, "CCSD(T) on a cluster": 0.68, "HSE06-D3(BJ)": 0.46, "rev-vdW-DF2": 0.35, "RPBE": 1.17, "ωB97M-V on a cluster": 0.49}, {"member": "F", "note": "Its own record lists a doubt. A search for the etchant's first reaction there has a record of its own. One of its states has partly filled levels, and so no true spin state. It's to the lowest product found. The first search's product gives -2.32 eV in r²SCAN+rVV10. In the lowest product one of the etchant's atoms bridges two others.", "r²SCAN+rVV10": -2.44, "HSE06-D3(BJ)": -2.12, "rev-vdW-DF2": -2.61, "RPBE": -1.96}, {"member": "H", "note": "Its own record lists a doubt. One of its states has partly filled levels, and so no true spin state. It ends as Si46–H73–Si45, with the radical bridging the two atoms whose bond has parted.", "HSE06-D3(BJ)": -0.41, "rev-vdW-DF2": -0.72, "RPBE": -0.43}]}]}